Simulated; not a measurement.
{"formula": "BaSi2", "space_group": "Pnma", "property": "elastic stiffness", "method": {"name": "r²SCAN, from the stresses under strains of about 1% with the atoms relaxed, at 0 K", "program": "dft", "known_error": "In our tests of r²SCAN on semiconductors and insulators without moments, the bulk modulus was typically 6% from the measured one (167 crystals), and the shear modulus 4%, mostly too high (57)."}, "notes": ["The constants are the independent ones, in Voigt's notation, with x along a and y in the plane of a and b.", "The first three moduli are a polycrystal's, as Hill's means of Reuss's and Voigt's bounds, and they give the sound speeds and the Debye temperature. The hydrostatic bulk modulus is a single crystal's, in the limit of zero pressure. The minimum conductivity is Cahill's estimate of what vibrations alone would carry in the same solid fully disordered, at high temperature, and isn't the crystal's.", "An elastically stable crystal can still have unstable vibrations."], "values": {"bulk_modulus_GPa": 33.9, "shear_modulus_GPa": 20.6, "young_modulus_GPa": 51.4, "poisson_ratio": 0.25, "elastically_stable": true, "elastic_constants_GPa": {"C11": 47.7, "C12": 22.4, "C13": 23.2, "C22": 65.5, "C23": 20.4, "C33": 62.3, "C44": 20.9, "C55": 24.1, "C66": 23.4}, "density_g_per_cm3": 3.63, "hydrostatic_bulk_modulus_GPa": 33.7, "bulk_modulus_bounds_GPa": [33.7, 34.2], "shear_modulus_bounds_GPa": [20.2, 21.0], "universal_anisotropy_index": 0.2, "bulk_over_shear_modulus": 1.65, "young_moduli_along_x_y_z_GPa": [35.3, 53.2, 49.4], "linear_compressibilities_along_x_y_z_per_TPa": [13.0, 8.17, 8.55], "longitudinal_sound_speed_km_per_s": 4.11, "transverse_sound_speed_km_per_s": 2.38, "mean_sound_speed_km_per_s": 2.64, "debye_temperature_K": 255, "minimum_lattice_thermal_conductivity_W_per_m_K": 0.52}, "measured": ["The measured bulk modulus is 27.9 GPa (quoted by Wang et al., Physical Review B, 2015).", "The measured longitudinal speed of sound is 4.1 km/s (quoted by Deng et al., Thin Solid Films, 2018).", "Crystals usually soften as they warm, so a modulus that is measured at room temperature tends to lie below the true one at 0 K.", "Measured: Debye temperature 260 K.", "Measured: bulk modulus 27.94 GPa (powder, high-pressure X-ray diffraction).", "Measured: density 3.54 g/cm³ (orthorhombic BaSi2 type)."], "structure": {"cell": {"a": 9.019, "b": 6.762, "c": 11.605}, "sites": [["Ba", "4c", 0.0142, 0.25, 0.1923], ["Ba", "4c", 0.3418, 0.25, 0.9047], ["Si", "4c", 0.1981, 0.25, 0.4667], ["Si", "4c", 0.4142, 0.25, 0.5897], ["Si", "8d", 0.1948, 0.0733, 0.6445]], "relaxed_in": "r²SCAN", "starting_structure": "a calculated one from the Materials Project"}, "ground_state": {"method": "r²SCAN", "program": "dft", "energy_above_hull_meV_per_atom": 0, "magnetic_order": "none"}, "notes_on_the_results": {"notes": ["The remaining notes are on the crystal's structure and ground state.", "At its size, the gap in r²SCAN is typically 20 to 40% too narrow, by our tests, and can be under half the real one."]}, "run_times": {"this_property": ["r²SCAN relaxation in a fixed cell for the elastic constants, 7 runs (24 atoms, 36 k-points): from 9 s (3 steps) to 35 s (5 steps) on 16 vCPUs (AMD EPYC), summing to 2.8 min."]}}